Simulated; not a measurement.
{"formula": "Mg7Au2Sn", "space_group": "I4/mmm", "property": "electric field gradients and quadrupole couplings", "method": {"name": "r²SCAN", "program": "dft", "known_error": "These runs use's own PAW data, which differ from the ground state's."}, "notes": ["The gradients are for atoms at rest. Vzz is the tensor's principal value of largest size. A coupling is the size of eQVzz/h, for the isotope's tabulated quadrupole moment Q (Stone, IAEA, INDC(NDS)-0833, 2021). A site's number counts its element's sites in the structure's order.", "Spin–orbit coupling is left out, which can move the gradients at and beside Au and Sn. In our tests it moved some heavy elements' by next to nothing, and Bi's in Bi₂Se₃ by over half."], "caution": "Some of these results are doubtful; see the notes after them.", "values": {"sites": {"Mg1": {"Vzz_1e21_V_per_m2": -0.59, "asymmetry": 0.0, "isotope": "25Mg", "quadrupole_coupling_size_MHz": 2.85, "highest_NQR_line_MHz": 0.856}, "Mg2": {"Vzz_1e21_V_per_m2": -0.58, "asymmetry": 0.0, "isotope": "25Mg", "quadrupole_coupling_size_MHz": 2.81, "highest_NQR_line_MHz": 0.844}, "Mg3": {"Vzz_1e21_V_per_m2": -1.55, "asymmetry": 0.87, "isotope": "25Mg", "quadrupole_coupling_size_MHz": 7.47, "highest_NQR_line_MHz": 2.02}, "Au": {"Vzz_1e21_V_per_m2": 0.5, "asymmetry": 0.0, "Vzz_axis": "along c", "isotope": "197Au", "quadrupole_coupling_size_MHz": 6.61, "highest_NQR_line_MHz": 3.3}, "Sn": {"Vzz_1e21_V_per_m2": -2.35, "asymmetry": 0.0}}}, "structure": {"cell": {"a": 4.562, "c": 20.881}, "sites": [["Mg", "2a", 0, 0, 0], ["Mg", "4d", 0, 0.5, 0.25], ["Mg", "8g", 0, 0.5, 0.1022], ["Au", "4e", 0, 0, 0.1709], ["Sn", "2b", 0, 0, 0.5]], "relaxed_in": "r²SCAN", "starting_structure": "a calculated one from the Alexandria database"}, "ground_state": {"method": "r²SCAN", "program": "dft", "energy_above_hull_meV_per_atom": 40, "magnetic_order": "none"}, "notes_on_the_results": {"notes": ["At Au, a coarser mesh of k-points changes the gradient by 16%.", "By Löwdin's projections in the DFT code, Au's d orbitals hold 9.84 electrons, and dxy + dx²−y² − (dxz + dyz)/2 − dz² is +0.01, with z along the axis of Vzz. These counts move charge from anions to cations, so they compare only between sites with like neighbours, and to about 0.03 electron. A positive imbalance makes Vzz more positive, but uneven p orbitals, which aren't counted, often outweigh it.", "The gradient at Au is less sure than the known error says. Those of linear gold(I) were 11 to 38% too small, and those of square-planar gold(III) up to 1.9 mm/s off, most of all where the measured one is near zero.", "At Mg1, Mg2, Mg3 and Sn, a coarser mesh of k-points may change the gradient by up to a quarter, or by 0.04 × 10²¹ V/m² where it is small.", "Where the asymmetry is near 1, Vzz's sign and axis say little."]}, "run_times": {"this_property": ["r²SCAN single point with electric field gradients (10 atoms, 1,944 k-points): 55 s on 4 vCPUs (Intel Xeon).", "r²SCAN single point with electric field gradients on a coarser k-mesh as a check (10 atoms, 1,125 k-points): 33 s on 4 vCPUs (Intel Xeon).", "r²SCAN single point (10 atoms, 512 k-points): 29 s on 4 vCPUs (AMD EPYC).", "Together these used 7.8 vCPU-minutes."]}}